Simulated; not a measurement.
{"formula": "C12H18N4O", "space_group": "P-1", "property": "spin–orbit splittings at the band edges", "method": {"name": "r²SCAN with spin–orbit coupling", "program": "dft", "known_error": "In our tests on 11 semiconductors with no atom heavier than tellurium, r²SCAN's split-off energies were typically 5% under the measured ones (in Carrier and Wei, arXiv:cond-mat/0403409), while its gaps are usually too narrow, and its spin splittings have had only one test against measurement (Sakano et al., arXiv:1205.3005)."}, "notes": ["The bands, and so the gap, were made self-consistent with spin–orbit coupling, with no atom moved.", "The crystal has an inversion, which with time reversal keeps every level twofold, so no band's spins are split.", "Coordinates of k are in the reciprocal axes of the conventional cell.", "The remaining notes are on the crystal's structure and ground state.", "In a crystal of molecules, the gap in r²SCAN+rVV10 was typically 35 to 45% narrower than by G₀W₀ in our tests."], "values": {"r²SCAN_gap_without_the_coupling_eV": 4.83, "r²SCAN_gap_with_the_coupling_eV": 4.83, "valence_top_at": "near k = (0.21, 0.15, −0.54)", "conduction_bottom_at": "zone-boundary point k = (0, 0.5, 0)", "valence_spin_splitting_meV": 0, "valence_spin_splitting_coefficient_α_eV_Å": 0, "conduction_spin_splitting_meV": 0, "conduction_spin_splitting_coefficient_α_eV_Å": 0}, "structure": {"cell": {"a": 7.309, "b": 8.593, "c": 10.692, "alpha": 99.48, "beta": 104.81, "gamma": 112.24}, "sites": [["C", "2i", 0.0182, 0.1681, 0.3622], ["C", "2i", 0.0915, 0.3151, 0.4923], ["C", "2i", 0.1706, 0.6417, 0.8764], ["C", "2i", 0.1809, 0.9055, 0.8845], ["C", "2i", 0.1939, 0.4875, 0.9104], ["C", "2i", 0.2131, 0.0907, 0.9184], ["C", "2i", 0.2434, 0.8111, 0.9641], ["C", "2i", 0.3386, 0.954, 0.332], ["C", "2i", 0.3531, 0.2123, 0.311], ["C", "2i", 0.3723, 0.7938, 0.332], ["C", "2i", 0.3998, 0.3839, 0.2824], ["C", "2i", 0.4554, 0.1067, 0.3022], ["H", "2i", 0.0416, 0.657, 0.5041], ["H", "2i", 0.0437, 0.1814, 0.6195], ["H", "2i", 0.0663, 0.1002, 0.9133], ["H", "2i", 0.0982, 0.9514, 0.6291], ["H", "2i", 0.0704, 0.4144, 0.9472], ["H", "2i", 0.1837, 0.398, 0.8211], ["H", "2i", 0.2161, 0.4359, 0.4923], ["H", "2i", 0.2736, 0.158, 0.8488], ["H", "2i", 0.2619, 0.7048, 0.3691], ["H", "2i", 0.2751, 0.3727, 0.1941], ["H", "2i", 0.3267, 0.1609, 0.0206], ["H", "2i", 0.3325, 0.861, 0.0709], ["H", "2i", 0.3452, 0.5295, 0.9901], ["H", "2i", 0.345, 0.7212, 0.2295], ["H", "2i", 0.4148, 0.485, 0.3663], ["H", "2i", 0.405, 0.8621, 0.7246], ["H", "2i", 0.4516, 0.569, 0.7361], ["H", "2i", 0.4667, 0.1741, 0.6065], ["O", "2i", 0.169, 0.2627, 0.6038], ["N", "2i", 0.069, 0.6304, 0.75], ["N", "2i", 0.0768, 0.7923, 0.757], ["N", "2i", 0.175, 0.9653, 0.3586], ["N", "2i", 0.1858, 0.123, 0.3462]], "relaxed_in": "r²SCAN+rVV10", "starting_structure": "a measured one from the Crystallography Open Database"}, "ground_state": {"method": "r²SCAN+rVV10", "program": "dft", "energy_above_hull_meV_per_atom": 176, "magnetic_order": "none"}, "notes_on_the_results": {"notes": ["Without the coupling, neither edge is a threefold level that lies clear of the other bands, so no split-off energy is given."]}, "run_times": {"this_property": ["r²SCAN single point, 2 runs (70 atoms): 10 s (18 k-points) and 32 s (75 k-points) on 16 vCPUs (Intel Xeon).", "r²SCAN single point with band energies, 2 runs (70 atoms, 18 k-points): 20 s (bands at 95 k-points) and 35 s (bands at 45 k-points) on 16 vCPUs.", "r²SCAN+SOC single point with band energies (70 atoms, 18 k-points, with a search for the band edges over many further k-points): 65 s on 16 vCPUs (Intel Xeon).", "Together these used 43 vCPU-minutes."]}}